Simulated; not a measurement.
{"formula": "CuMnCrO4", "space_group": "Imma", "property": "magnetic moments under pressure", "method": {"name": "r²SCAN+U (U = 1.7 eV on Mn and 1 eV on Cr), from cells of slightly less and more volume with the shape and atoms relaxed, at 0 K", "program": "dft", "known_error": "In our tests of r²SCAN on three strongly magnetic metals, the net moment's fall with pressure was within 12% of the measured one in two of them, but three times too small in YFe₂, and in 29 crystals whose d ln m/d ln V was 1 or more, another meta-GGA found no magnetic order in half, and typically differed by a factor of two in the rest."}, "notes": ["The remaining notes are on the crystal's structure and ground state.", "r²SCAN binds monovalent Cu in oxides too weakly against divalent Cu and the metal, by about 0.1 eV for each Cu atom in our test against measurement. So it makes Cu₂O unstable against CuO and Cu, though the real one is stable.", "r²SCAN+U can choose the wrong magnetic order, or give one to a crystal that really has none."], "caution": "The crystal's structure or ground state is in some doubt; see the notes after the results.", "structure": {"cell": {"a": 5.896, "b": 5.911, "c": 8.274}, "sites": [["Cu", "4e", 0, 0.25, 0.6252], ["Mn", "4a", 0, 0, 0], ["Cr", "4c", 0.25, 0.25, 0.25], ["O", "8h", 0, 0.0258, 0.234], ["O", "8i", 0.2241, 0.25, 0.01]], "relaxed_in": "r²SCAN+U (U = 1.7 eV on Mn and 1 eV on Cr)", "starting_structure": "a calculated one from the Alexandria database"}, "values": {"log_moment_slope_with_log_volume": 0.7, "hydrostatic_bulk_modulus_GPa": 177}, "ground_state": {"method": "r²SCAN+U", "program": "dft", "energy_above_hull_meV_per_atom": 14, "magnetic_order": "ferrimagnetic"}, "notes_on_the_results": {"notes": ["With 2% less and more volume (steps of 0.02 in ln V), and the shape and atoms relaxed, in the same magnetic order, the pressure changes by +3.70 and −3.38 GPa, which is a bulk modulus of 177 GPa. Each 1% of volume changes a by 0.29%, b by 0.41% and c by 0.29%.", "The integral of the spin density's size, which is 1.04 μB per atom, changes by −1.42% when squeezed and by +1.39% when stretched, so d ln m/d ln V is 0.70. The net moment doesn't change.", "The remaining notes are on the crystal's structure and ground state.", "The crystal comes out as a metal with its U, which suits insulators: a U favours moments, and an order of charges or orbitals that would open a gap can be missed."]}, "run_times": {"this_property": ["r²SCAN+U relaxation in a fixed cell, 6 runs (14 atoms, 576 k-points, spin-polarised): from 18 s (3 steps) to 84 s (4 steps) on 16 vCPUs, summing to 4.3 min."]}}